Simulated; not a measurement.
{"formula": "Fr2BaP2O6", "space_group": "R-3m", "property": "electric field gradients and quadrupole couplings", "method": {"name": "r²SCAN", "program": "dft", "known_error": "In our tests on 74 crystals, 83 quadrupole couplings of various elements lay typically 10% from the measured ones, and within 25% four times in five, though small ones can be far off."}, "notes": ["The gradients are for atoms at rest. Vzz is the tensor's principal value of largest size. A coupling is the size of eQVzz/h, for the isotope's tabulated quadrupole moment Q (Stone, IAEA, INDC(NDS)-0833, 2021).", "We haven't compared a gradient at Fr with measurement, so the known error doesn't cover it.", "The values leave out spin–orbit coupling.", "The remaining notes are on the crystal's structure and ground state.", "Nearly all the compounds of Fr from which the hull is built are copies of like elements' compounds, so a missing competing phase is likelier than usual.", "The gap in r²SCAN is typically 20 to 30% too narrow, by our tests."], "values": {"sites": {"Fr": {"Vzz_1e21_V_per_m2": 19.6, "asymmetry": 0.0}, "Ba": {"Vzz_1e21_V_per_m2": 6.57, "asymmetry": 0.0, "isotope": "137Ba", "quadrupole_coupling_size_MHz": 37.5, "highest_NQR_line_MHz": 18.7}, "P": {"Vzz_1e21_V_per_m2": -0.65, "asymmetry": 0.0}, "O": {"Vzz_1e21_V_per_m2": 7.45, "asymmetry": 0.27, "Vzz_axis": "towards a neighbouring P", "isotope": "17O", "quadrupole_coupling_size_MHz": 4.61, "highest_NQR_line_MHz": 1.36}}}, "structure": {"cell": {"a": 6.41, "c": 18.139}, "sites": [["Fr", "6c", 0, 0, 0.2307], ["Ba", "3a", 0, 0, 0], ["P", "6c", 0, 0, 0.4393], ["O", "18h", 0.1326, 0.8674, 0.5853]], "relaxed_in": "r²SCAN", "starting_structure": "a guess, made by putting other elements into another crystal's structure, with its cell estimated from like compounds, by learned potentials and a fit to DFT's volumes"}, "ground_state": {"method": "r²SCAN", "program": "dft", "energy_above_hull_meV_per_atom": 9, "magnetic_order": "none"}, "notes_on_the_results": {"notes": ["By Löwdin's projections, O's p orbital along the axis of Vzz holds 1.56 electrons, and the two across it 1.79 each on average. These counts move charge from anions to cations, so they compare only between sites with like neighbours, and to about 0.03 electron. In our tests such counts followed large changes of a gradient, but not always those of about 10%."]}, "run_times": {"this_property": ["r²SCAN single point with electric field gradients (11 atoms, 200 k-points): 18 s on 4 vCPUs (Intel Xeon).", "r²SCAN single point (11 atoms, 200 k-points): 24 s on 4 vCPUs (Intel Xeon).", "Together these used 2.8 vCPU-minutes."]}}